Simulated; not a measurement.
{"material": "amorphous Si₅₂Ca₃₀Al₁₈ oxide", "family": "silicate glasses and oxynitrides", "design": {"base": "Si", "second": "Ca", "second_percent": 30, "third": "Al", "third_percent": 18, "fourth": null, "fourth_percent": 0, "nitrogen": 0}, "nominal_atomic_percent": {"Al": 6.9, "Ca": 11.49, "O": 61.69, "Si": 19.92}, "method": "One cell of this glass, which learned potentials quenched from the melt and DFT then relaxed. One cell's values scatter about the glass's. Springs kept the hot anions from pairing. So fast a quench leaves more disorder than a real glass has, and the composition may really crystallise or unmix. VASP then calculated the cells in r²SCAN+rVV10 at one k-point, without spin. A cell counts as relaxed if no force is over 0.15 eV/Å. A learned potential proposes how the ions follow a strain or a field, and directions in which it slides are pinned. That can leave one cell's modulus a fifth too high. The moduli are Voigt's averages, an upper bound. Neighbours are counted within 1.32 times the cation's usual distance to its three nearest anions, and their means are over the cations. The mean bond length averages each kind of bond's median. The formation energy is from the elements' crystals and molecules, whose runs had their own cutoff and k-meshes, with no correction. The electrons' responses are plain r²SCAN's. The spectrum is of independent electrons on a finer mesh, with the empty bands raised by HSE06's shift. Tauc's line is fitted where α is 30,000 to 200,000 per cm, and no gap is given where it ends well below the cells' lowest transitions. The index is at 633 nm, from ε∞ in a finite field, with that spectrum's dispersion.", "check_against_measurements": {"summary": "Against measurements on dense films and bulk glasses of oxides and oxynitrides, this method's mean error, and its root-mean-square error in a change, were: density 1% low and 5% (45 cases); Young's modulus 18% low and 21% (29 cases); index 1% high and 3% (34 cases); dielectric constant κ 3% low and 37% (76 cases); Tauc gap 13% low and 23% (31 cases, and 1 with no value). Over amorphous materials of all sorts, they were 1% high and 2% for 50 bond lengths, and 1% high and 13% for 53 coordination numbers. No formation energy or thermal conductivity was compared.", "properties": {"density": {"bar": "met", "least_change_taken_as_resolved": "12%"}, "Young's modulus": {"bar": "missed, with an error in a change of 21% (23% among films), against a bar of 11% and 64% for predicting no change", "least_change_taken_as_resolved": "26%"}, "refractive index": {"bar": "missed, with an error in a change of 4.1% among films, against a bar of 3.5% and 19% for predicting no change", "least_change_taken_as_resolved": "7%"}, "dielectric constant κ": {"bar": "missed, with an error in a change of 37% (45% among films), against a bar of 15% and 90% for predicting no change", "least_change_taken_as_resolved": "57%"}, "Tauc gap": {"bar": "missed, with an error in a change of 23%, against a bar of 9% and 39% for predicting no change", "least_change_taken_as_resolved": "26%"}, "mean bond length": {"bar": "missed, with an error in a change of 2.7% among films, against a bar of 2% and 22% for predicting no change", "least_change_taken_as_resolved": "4%"}, "mean coordination number": {"bar": "missed, with an error in a change of 13% (15% among films), against a bar of 10% and 69% for predicting no change", "least_change_taken_as_resolved": "17%"}}}, "atoms_in_the_cell": {"Al": 8, "Ca": 11, "O": 63, "Si": 20}, "density_g_per_cm3": 2.669, "youngs_modulus_gpa": 76.539, "mean_coordination": 4.564, "mean_bond_length_angstrom": 1.94, "formation_energy_ev_per_atom": -3.147, "static_dielectric_constant": 6.657, "refractive_index": 1.592, "tauc_gap_ev": 6.33, "bulk_modulus_gpa": 54.873, "shear_modulus_gpa": 30.192, "electronic_dielectric_constant": 2.497, "hse06_gap_between_levels_at_gamma_ev": 5.264, "failures": [], "structure_from_the_learned_potential": {"cubic_cell_side_angstrom": 11.17, "positions_angstrom": {"Al": [[7.294, 0.439, 2.934], [9.659, 1.938, 1.083], [9.553, 2.8, 8.846], [3.886, 2.664, 0.764], [2.541, 5.052, 2.186], [8.586, 4.898, 10.715], [7.149, 5.18, 4.333], [9.601, 0.769, 6.535]], "Ca": [[3.981, 10.928, 1.773], [5.73, 5.838, 0.487], [3.012, 10.75, 9.909], [3.086, 4.743, 7.25], [7.211, 0.077, 8.856], [0.86, 7.709, 4.004], [1.176, 2.34, 2.943], [9.547, 5.544, 7.151], [0.781, 10.205, 7.312], [0.159, 5.686, 10.37], [5.865, 3.392, 8.854]], "O": [[5.504, 2.326, 1.394], [5.728, 6.177, 4.415], [9.644, 5.347, 0.881], [1.987, 0.169, 2.574], [6.334, 10.307, 2.166], [8.252, 6.383, 5.041], [3.264, 7.038, 4.594], [2.113, 2.708, 6.381], [8.129, 3.501, 7.762], [1.828, 8.747, 5.905], [2.521, 0.395, 7.834], [3.54, 6.586, 11.092], [6.435, 1.826, 6.883], [6.114, 8.245, 0.566], [10.082, 3.203, 2.241], [1.648, 4.826, 3.677], [0.154, 1.037, 6.258], [0.038, 3.333, 4.979], [6.241, 10.583, 6.629], [3.982, 2.719, 8.01], [0.341, 5.886, 5.773], [10.362, 5.471, 3.466], [4.233, 5.657, 2.398], [6.645, 1.69, 10.202], [8.75, 10.87, 3.465], [0.349, 9.576, 1.098], [9.204, 1.045, 8.2], [4.938, 8.184, 2.867], [4.188, 4.099, 10.777], [10.833, 0.832, 1.712], [9.622, 8.382, 4.185], [7.164, 8.874, 4.953], [0.695, 9.923, 9.576], [9.354, 7.388, 8.28], [7.539, 7.813, 2.705], [6.221, 7.885, 7.152], [6.988, 3.904, 5.429], [10.901, 3.256, 7.641], [7.563, 8.968, 9.64], [9.717, 10.301, 5.915], [3.192, 9.168, 0.585], [8.73, 1.923, 5.594], [7.17, 3.959, 0.073], [5.303, 7.496, 9.474], [1.774, 4.875, 0.537], [5.301, 10.161, 9.845], [2.173, 5.2, 9.179], [6.26, 0.847, 4.302], [4.514, 9.087, 5.549], [2.951, 3.28, 2.089], [7.89, 4.763, 2.804], [9.894, 8.275, 10.664], [2.064, 7.073, 2.082], [7.854, 6.485, 10.361], [1.22, 7.671, 10.818], [3.354, 1.157, 0.151], [3.669, 7.265, 7.239], [4.154, 1.057, 5.893], [7.898, 1.546, 1.527], [9.643, 4.628, 9.369], [5.238, 5.375, 7.952], [0.078, 10.113, 3.641], [9.542, 2.395, 10.606]], "Si": [[6.818, 2.356, 0.473], [5.737, 0.793, 5.807], [2.923, 5.126, 10.575], [0.561, 10.756, 2.181], [3.211, 1.643, 7.124], [6.296, 8.7, 2.125], [8.69, 7.734, 9.67], [0.479, 2.599, 6.394], [8.123, 7.764, 4.252], [2.545, 7.715, 0.665], [0.3, 4.895, 4.534], [4.52, 6.741, 3.554], [6.042, 9.062, 6.073], [9.768, 10.021, 4.323], [5.147, 6.949, 7.955], [7.656, 2.823, 6.363], [3.265, 8.093, 5.871], [5.999, 8.792, 10.178], [0.199, 8.976, 10.752], [9.445, 4.689, 2.349]]}}, "structure_relaxed_by_dft": {"cubic_cell_side_angstrom": 11.147, "positions_angstrom": {"Al": [[7.292, 0.461, 2.918], [9.681, 1.941, 1.092], [9.534, 2.784, 8.84], [3.899, 2.643, 0.791], [2.537, 5.048, 2.182], [8.56, 4.936, 10.709], [7.129, 5.158, 4.317], [9.554, 0.752, 6.518]], "Ca": [[3.982, 10.875, 1.801], [5.704, 5.848, 0.461], [2.99, 10.738, 9.896], [3.064, 4.725, 7.192], [7.18, 0.087, 8.83], [0.836, 7.69, 3.97], [1.203, 2.349, 2.978], [9.518, 5.548, 7.146], [0.761, 10.165, 7.302], [0.169, 5.642, 10.287], [5.838, 3.372, 8.818]], "O": [[5.521, 2.319, 1.417], [5.732, 6.186, 4.395], [9.654, 5.372, 0.871], [2.016, 0.171, 2.638], [6.356, 10.299, 2.142], [8.235, 6.353, 5.04], [3.257, 7.021, 4.572], [2.1, 2.679, 6.329], [8.116, 3.504, 7.72], [1.795, 8.719, 5.877], [2.491, 0.385, 7.813], [3.509, 6.555, 11.044], [6.416, 1.811, 6.878], [6.092, 8.249, 0.543], [10.106, 3.228, 2.231], [1.662, 4.799, 3.69], [0.128, 1.024, 6.229], [0.001, 3.347, 4.99], [6.234, 10.551, 6.609], [3.956, 2.708, 7.974], [0.361, 5.885, 5.792], [10.373, 5.503, 3.463], [4.236, 5.66, 2.371], [6.651, 1.704, 10.189], [8.739, 10.856, 3.457], [0.376, 9.569, 1.137], [9.163, 1.047, 8.177], [4.936, 8.191, 2.853], [4.19, 4.065, 10.763], [10.851, 0.852, 1.755], [9.597, 8.359, 4.165], [7.137, 8.843, 4.915], [0.7, 9.911, 9.578], [9.424, 7.367, 8.336], [7.534, 7.78, 2.672], [6.203, 7.847, 7.119], [6.924, 3.863, 5.381], [10.898, 3.233, 7.655], [7.526, 8.962, 9.575], [9.667, 10.254, 5.921], [3.168, 9.135, 0.578], [8.699, 1.909, 5.564], [7.172, 3.971, 0.092], [5.28, 7.467, 9.447], [1.763, 4.845, 0.53], [5.262, 10.149, 9.782], [2.172, 5.145, 9.138], [6.245, 0.843, 4.282], [4.49, 9.073, 5.534], [2.962, 3.281, 2.098], [7.907, 4.765, 2.8], [9.815, 8.376, 10.708], [2.06, 7.029, 2.075], [7.833, 6.513, 10.362], [1.161, 7.642, 10.814], [3.366, 1.131, 0.194], [3.642, 7.256, 7.223], [4.137, 1.032, 5.869], [7.917, 1.567, 1.532], [9.587, 4.606, 9.358], [5.214, 5.346, 7.914], [0.089, 10.092, 3.673], [9.584, 2.347, 10.582]], "Si": [[6.829, 2.368, 0.487], [5.724, 0.782, 5.788], [2.914, 5.08, 10.542], [0.588, 10.744, 2.227], [3.191, 1.623, 7.09], [6.3, 8.692, 2.102], [8.681, 7.759, 9.682], [0.465, 2.585, 6.382], [8.103, 7.728, 4.228], [2.518, 7.681, 0.65], [0.311, 4.899, 4.544], [4.519, 6.743, 3.533], [6.025, 9.033, 6.046], [9.741, 9.996, 4.324], [5.122, 6.923, 7.926], [7.625, 2.814, 6.333], [3.239, 8.076, 5.848], [5.965, 8.781, 10.13], [0.183, 8.984, 10.765], [9.462, 4.713, 2.342]]}}, "run_times": ["melt and quench on the learned potential PET-MAD-S 1.6 (with VASP's single points, to correct its pressure), 6 runs (99 to 102 atoms): 4,414 to 6,978 s each on 4 vCPUs (AMD EPYC, Intel Xeon).", "r²SCAN+rVV10 relaxation in VASP, 6 runs (99 to 102 atoms): 328 to 1,192 s each on 16 vCPUs (AMD EPYC, Intel Xeon).", "r²SCAN response to a field in VASP, 4 runs (99 to 102 atoms): 931 to 1,801 s each on 16 vCPUs (AMD EPYC, Intel Xeon).", "r²SCAN+rVV10 force constants in VASP, 4 runs (99 to 102 atoms): 533 to 1,017 s each on 16 vCPUs (AMD EPYC).", "r²SCAN+rVV10 elastic constants in VASP, 6 runs (99 to 102 atoms): 750 to 1,429 s each on 16 vCPUs (AMD EPYC, Intel Xeon).", "HSE06 levels in VASP, 4 runs (99 to 102 atoms): 139 to 225 s each on 16 vCPUs (AMD EPYC, Intel Xeon).", "r²SCAN optical spectrum in VASP, 4 runs (99 to 102 atoms): 500 to 908 s each on 16 vCPUs (AMD EPYC, Intel Xeon)."]}